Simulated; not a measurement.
{"formula": "Sr2AuRhO6", "space_group": "C2/m", "property": "electronic permittivity and Born charges", "method": {"name": "HSE06 perturbation theory, with the ions held, on the structure from r²SCAN, in its magnetic order", "program": "dft", "known_error": "In our tests of HSE06 on 15 magnetic insulators, beside four in which it gave no value or didn't finish, the electronic permittivity was typically 6% from the measured one, and no crystal's mean error was much over 10%, except in two compounds of Eu, whose values were 20 and 51% too high, but no tested crystal had a moment on a 4d or 5d metal."}, "notes": ["The indices and the reflectance, at normal incidence, hold well below the gap and above the vibrations, and the polarisability is by Clausius and Mossotti's relation. A single permittivity is a mean over directions, and the single index and the reflectance follow from the mean electronic permittivity. The principal indices are listed lowest first, and the birefringence is their spread.", "Tensors have x along a and y in the plane of a and b, and a Born tensor is that of the atom at its site's listed position, with a row for each direction of the field. An element's sites are numbered in the structure's order.", "The structure's stability wasn't tested in HSE06.", "The values leave out spin–orbit coupling.", "The remaining notes are on the crystal's structure and ground state.", "The magnetic orders were compared without spin–orbit coupling, which is strong on Rh, and can change which is lowest.", "r²SCAN can choose the wrong magnetic order, or give one to a crystal that really has none."], "caution": "Some of these results are doubtful; see the notes after them.", "structure": {"cell": {"a": 10.674, "b": 5.41, "c": 5.145, "beta": 111.67}, "sites": [["Sr", "4i", 0.2313, 0, 0.7111], ["Au", "2a", 0, 0, 0], ["Rh", "2d", 0, 0.5, 0.5], ["O", "4i", 0.3273, 0, 0.2266], ["O", "8j", 0.0773, 0.2467, 0.3068]], "relaxed_in": "r²SCAN", "starting_structure": "a calculated one from the Alexandria database"}, "values": {"electronic_permittivity": 6.17, "refractive_index": 2.48, "principal_refractive_indices": [2.267, 2.546, 2.625], "birefringence": 0.357, "reflectance_below_the_gap": 0.181, "electronic_polarisability_Å3_per_formula_unit": 20.9, "electronic_permittivity_tensor": [[5.16, 0, 0.2], [0, 6.48, 0], [0.2, 0, 6.87]], "born_charges_e": [{"site": "Sr", "mean": 2.72, "tensor": [[3.13, 0, 0.49], [0, 2.37, 0], [0.65, 0, 2.67]]}, {"site": "Au", "mean": 2.6, "tensor": [[-0.49, 0, -0.31], [0, 3.69, 0], [1.25, 0, 4.58]]}, {"site": "Rh", "mean": 5.12, "tensor": [[5.34, 0, 0.3], [0, 5.37, 0], [-1.99, 0, 4.66]]}, {"site": "O1", "mean": -2.31, "tensor": [[-2.61, 0, -1.28], [0, -1.58, 0], [-1.02, 0, -2.73]]}, {"site": "O2", "mean": -2.14, "tensor": [[-1.47, 0.65, 0.4], [0.56, -2.66, -1.43], [0.37, -1.32, -2.28]]}]}, "ground_state": {"method": "r²SCAN", "program": "dft", "energy_above_hull_meV_per_atom": 60, "magnetic_order": "antiferromagnetic", "kind_of_order_is_decided_in_this_method": false}, "notes_on_the_results": {"notes": ["Where the gap without exact exchange is narrow or closed, as it is here, HSE06's electronic permittivity can be far off.", "The remaining notes are on the crystal's structure and ground state.", "The magnetic order is undecided, since the lowest states are too close to rank with confidence.", "The gap depends on the order: in r²SCAN and on the same k-points, another state, with a net moment of 2.0 μB per formula unit, has a gap that is 0.11 eV narrower.", "Without a U, the gap in r²SCAN of a compound with moments on an open d shell can be several times too narrow."]}, "run_times": {"this_property": ["HSE06 single point (20 atoms, 36 k-points, spin-polarised): 34 s on 16 vCPUs (Intel Xeon).", "HSE06 DFPT permittivity and Born charges with their ground state (20 atoms, 36 k-points, further k-points of its own for the field's response, spin-polarised): 7.3 min on 32 vCPUs (Intel Xeon).", "Together these used 4.1 vCPU-hours."]}}